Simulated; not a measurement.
{"formula": "RbCu2H3Se2O10", "space_group": "C2/m", "property": "magnetic ground state among collinear orders", "method": {"name": "r²SCAN", "program": "dft", "known_error": "On insulators without a U in our tests, it told rightly whether a magnet has a net moment or is an antiferromagnet in 124 of 135, missed measured ordered moments by 0.4 μB on average, and gave an order to 9 of 22 that really have none. Its competing phases and elements may have used any of our builds. Put on one zero, their energies agreed within 0.13 meV per atom in nine of ten, but about one magnetic run in fifty ended in another state."}, "notes": ["The moments are spins alone, and a site's is that within a sphere whose radius is about 0.4 of its atom's shortest bond.", "A label such as O4 counts that element's sites, in the structure's order."], "caution": "Some of these results are doubtful; see the notes after them.", "structure": {"cell": {"a": 9.153, "b": 6.474, "c": 8.078, "beta": 116.15}, "sites": [["Rb", "2a", 0, 0, 0], ["Cu", "4f", 0.25, 0.25, 0.5], ["H", "2c", 0, 0, 0.5], ["H", "4i", 0.1908, 0, 0.6989], ["Se", "4i", 0.4309, 0, 0.2233], ["O", "4i", 0.1487, 0, 0.5653], ["O", "4i", 0.3169, 0, 0.3344], ["O", "4i", 0.3211, 0, 1.0019], ["O", "8j", 0.0474, 0.2891, 0.2827]], "relaxed_in": "r²SCAN", "starting_structure": "a calculated one from the Materials Project"}, "values": {"magnetic_order": "antiferromagnetic", "kind_of_order_is_decided_in_this_method": false, "net_moment_μB_per_formula_unit": 0.0, "site_moments_μB": {"Cu": [0.71, -0.71], "O4": [0.06, -0.06]}, "list_of_orders": [{"order": "the ground state's order (spins opposed in all of the Cu–Cu pairs at 3.24 Å, all at 4.58 Å and all at 7.32 Å)", "energy_meV_per_magnetic_atom": -0.1}, {"order": "spins opposed in none of the Cu–Cu pairs at 3.24 Å, none at 4.58 Å and all at 7.32 Å", "energy_meV_per_magnetic_atom": -0.1}, {"order": "spins opposed in all of the Cu–Cu pairs at 3.24 Å, all at 4.58 Å and none at 7.32 Å", "energy_meV_per_magnetic_atom": -0.1}, {"order": "parallel spins", "energy_meV_per_magnetic_atom": 0}]}, "ground_state": {"method": "r²SCAN", "program": "dft", "energy_above_hull_meV_per_atom": 0}, "notes_on_the_results": {"notes": ["By their coarse meshes of k-points, the list's energies can be several meV off.", "The lowest orders that were compared lie within 1 meV per magnetic atom of each other, so in this method the crystal would order only below about 10 K, if at all, unless other pairs of spins couple more strongly.", "The magnetic order is undecided, since the lowest states are too close to rank with confidence. One of them has a net moment of 2.0 μB per formula unit, and the values are for another. Spins are opposed in all of the Cu–Cu pairs at 3.24 Å and in all at 4.58 Å. The spins form alternating (110) layers, 2.5 Å apart.", "This is the lowest state found from 12 collinear starts. The list's distances and energies, per Cu, are from rougher runs with fewer k-points, on the structure relaxed from parallel spins. With the full k-points, and relaxed only where that promised a gain, this state lies 0.1 meV per Cu below parallel spins. Relaxing this order promised next to no gain, so its structure is the one to which the parallel start relaxed. The gap depends on the order: in r²SCAN and on the same k-points, another state, with a net moment of 2.0 μB per formula unit, has a gap that is 0.29 eV narrower. The list leaves out further states, from +0.6 up.", "Without a U, the gap in r²SCAN of a compound with moments on an open d shell can be several times too narrow."]}}